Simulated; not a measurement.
{"formula": "ZrCoZnIn", "space_group": "F-43m", "property": "plasma frequency and Fermi velocity", "method": {"name": "r²SCAN", "program": "The DFT code and BoltzTraP2 26.3.1", "known_error": "In our tests on 28 metals, its plasma frequencies missed the measured ones by 13% in the median and were mostly too high, most of all in the magnets Fe and FeSn, at 1.7 and 2.6 times the measured."}, "notes": ["BoltzTraP2 interpolated the bands from 169 irreducible k-points. The sums over the Fermi surface are at 300 K, without spin–orbit coupling, averaged over magnetic domains. The plasma frequency is Drude's, unscreened. All electrons are taken to have one mean free path λ, which isn't calculated. Correlations that make electrons heavier are left out.", "These are the figures of the magnetic order that is given, and can change much with that order.", "The remaining notes are on the crystal's structure and ground state.", "r²SCAN puts the magnetic metals Cr, Fe and Co too low in energy beside many of their compounds, so one that has been made can seem unstable, most of all where that element is among its competing phases.", "r²SCAN can give a metal moments that are too large, or that the real one lacks, and can choose the wrong order."], "caution": "The crystal's structure or ground state is in some doubt; see the notes after the results.", "values": {"plasma_frequency_eV": 1.93, "rms_fermi_velocity_1e5_m_per_s": 3.05, "resistivity_times_mean_free_path_1e-16_ohm_m2": 42.8}, "structure": {"cell": {"a": 6.415}, "sites": [["Zr", "4a", 0, 0, 0], ["Co", "4c", 0.25, 0.25, 0.25], ["Zn", "4d", 0.75, 0.75, 0.75], ["In", "4b", 0.5, 0.5, 0.5]], "relaxed_in": "r²SCAN", "starting_structure": "a calculated one from the Open Quantum Materials Database"}, "ground_state": {"method": "r²SCAN", "program": "dft", "energy_above_hull_meV_per_atom": 121, "magnetic_order": "antiferromagnetic"}, "notes_on_the_results": {"notes": ["On their own k-mesh, these sums have 0.25 states per eV and atom at the Fermi level.", "The remaining notes are on the crystal's structure and ground state.", "In its magnetic order, a distortion strains the crystal by up to 0.3%, which is averaged out in the structure that is given."]}, "run_times": {"this_property": ["r²SCAN single point with band energies, 3 runs (8 atoms, 864 k-points, spin-polarised): from 24 s (bands at 320 k-points) to 42 s (bands at 58 k-points) on 16 vCPUs, summing to 1.7 min.", "BoltzTraP2, band interpolation and Boltzmann transport, 2 runs (8 atoms, 6 bands): 3 s (58 irreducible k-points) and 3 s (169 irreducible k-points) on 4 vCPUs (AMD EPYC).", "Together these used 28 vCPU-minutes."]}}